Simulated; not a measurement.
{"film": "amorphous SiOₓ with x = 1.5", "guest": "Ca", "method": "Plane-wave PAW DFT in our DFT code, at Γ, in fixed periodic cells with one added atom of the guest. Many starts were proposed by a learned potential, and r²SCAN found every structure here, with a cutoff of 330 eV, coarse grids and a held total spin. Energies are single points at those structures, with a free spin and the program's search for lower electronic states, in r²SCAN, r²SCAN+rVV10 and PBEsol at 570 eV, and in HSE06 and DD-PBE0 at 510 eV. (The cutoffs are smooth, and the program's warnings quote their upper ends, 10% higher.) Another method may prefer another site, spin or path than r²SCAN's. DD-PBE0 is PBE0 with 1/ε∞ of exact exchange, here 0.39. A full shell with a wide gap was tested for a magnetic state only in r²SCAN. There is no spin–orbit coupling, and no thermal or zero-point term. A cell's highest filled and lowest empty Kohn–Sham levels are given where they lie at the guest, shifted for its images, which can put them outside the gap.", "cells": "The film is modelled by 5 periodic cells, with no surface, which were chosen from 12 for a low energy and a wide gap. Each was built from chosen groups, with no dangling bond, by Wooten, Winer and Weaire's bond switching on our own rough springs, at a chosen 2.2 g/cm³, so its chemistry is assumed, and a deposited film has more defects. The learned potential PET-MAD-S 1.6 then relaxed each, with or without a brief anneal, and kept whichever of 60 or more local disturbances lowered it, and r²SCAN+rVV10 relaxed it to zero stress. This record uses 2 of them.", "check_against_measurements": "We found no measured energy of solution or charge level to check these against. Ten ions' bonds in silica, two silicate glasses and As₂Se₃ were a mean of 3.7% from those in X-ray absorption, and mostly too long, which missed our mark of 3%. The measured ions have compensating charges nearby, which these lack, and six are in a glass of another composition.", "known_errors": "Cells scatter by a median 0.14 eV, and in 10 trials another seed's first search moved the stablest energy by a mean of 0.15 eV (each about 6% of a typical one), and at worst by 0.65 eV. In cells four times as large, 9 energies at charge +1 moved by a mean of 0.02 eV (about 1%), 16 at +2 by 0.10 eV (2%), and 10 at higher charges by 0.25 eV (5%), and at worst by 0.53 eV. About a tenth of charged sites have a potential that is centred away from the guest, and can be further off. VASP's r²SCAN, at the same structures, differed from 21 energies of solution by a mean of 0.04 eV (1.5%). A search twice as hard found a site over 0.1 eV lower for 16 of 81 charges, and ended that much higher for 3. Real films have rarer and deeper sites, and other defects, than a few small cells do, and their density may differ.", "film_alone": {"atoms_in_a_cell": {"Si": 44, "O": 66}, "density_g_per_cm3": 2.22, "r²SCAN_permittivity_at_Γ_as_a_median_of_three_cells": {"static": 4.45, "optical": 2.58}, "gap_at_Γ_eV": {"r²SCAN": 3.25, "r²SCAN+rVV10": 3.2, "PBEsol": 2.83, "HSE06": 4.02, "DD-PBE0": 5.84}}, "definitions": "An energy of solution is that of moving one atom from its own crystal (fcc Ca, relaxed in each semilocal method on a dense mesh), or from the vacuum, to the lowest site found in a cell. Any electrons go to or from the middle of that method's gap. A real contact sets another Fermi level, and each eV higher adds the charge × 1 eV, so a negative energy needn't mean that the metal dissolves. A charge is the whole cell's, and needn't be the guest's oxidation state. Its images are corrected by Kumagai and Oba's scheme. Charges from 0 to +2 were tried. A learned potential relaxed over 100 starts in a cell, in its voids and its bonds, and at each charge r²SCAN relaxed the lowest few and some others. In cell 2 r²SCAN also started from low sites found there for Cd. The guest replaces no atom, so a slow reaction with the film could end lower. A charge has values only if r²SCAN leaves no loose electron, hole or spin in the film in at least half of the cells, though the film's own bonds may take up or give a pair of electrons. A level under 0 or over the gap lies in a band. Two of the film's atoms count as bonded up to 0.33 Å over their covalent radii's sum, unless both are Si, Ge, B or P and they share two or more N, O or C neighbours. A bond is listed as broken or made only if their distance also changes by over 0.5 Å, and a metal's contacts with metals, Si or Ge aren't listed.", "mean_charge_levels_over_the_valence_edge_eV": {"r²SCAN": {"+2/+1": 1.5}, "r²SCAN+rVV10": {"+2/+1": 1.48, "+1/0": 1.81}, "PBEsol": {"+2/+1": 1.24, "+1/0": 1.46}, "HSE06": {"+2/+1": 2.01, "+1/0": 2.26}, "DD-PBE0": {"+2/+1": 3.05, "+1/0": 3.35}}, "methods_agree_on": {"the_stablest_charge": false, "the_sign_from_its_crystal": true, "the_sign_from_the_free_atom": true}, "by_charge": {"0": {"mean_from_its_crystal_eV": {"r²SCAN+rVV10": -0.42, "PBEsol": -0.35}, "mean_from_the_free_atom_eV": {"r²SCAN+rVV10": -2.66, "PBEsol": -2.46, "HSE06": -1.68, "DD-PBE0": -1.55}, "r²SCAN_lowest_sites": {"cell 1": {"film's_bonds_changed": {"broken": {"Si–Si": 1, "Si–O": 1}, "made": {"Si–O": 1}}, "cell's_moment_μB": 0}, "cell 2": {"film's_bonds_changed": {"broken": {"Si–O": 1}}, "neighbours_Å": "O 2.09, O 2.47, O 2.56, O 2.64, O 2.73, O 3.01, Si 3.04", "cell's_moment_μB": 0, "highest_filled_level": {"over_the_film's_valence_edge_eV": 0.76, "share_on_the_guest": 0.06}}}}, "+1": {"mean_from_the_free_atom_eV": {"r²SCAN": -2.54, "r²SCAN+rVV10": -2.87, "DD-PBE0": -1.98}, "r²SCAN_lowest_sites": {"cell 2": {"from_its_crystal_eV": -0.27, "charge_correction_in_that_eV": 0.42, "film's_bonds_changed": {"broken": {"Si–Si": 1, "Si–O": 1}, "made": {"Si–O": 1, "Si–Si": 1}}, "neighbours_Å": "O 2.40, O 2.44, O 2.45, O 2.50, O 2.52, O 2.98, Si 3.05", "cell's_moment_μB": 1.0, "guest's_Hirshfeld_moment_μB": 0.1}}}, "+2": {"r²SCAN_lowest_sites": {"cell 2": {"charge_correction_in_that_eV": 1.44, "film's_bonds_changed": {"broken": {"Si–Si": 1, "Si–O": 1}, "made": {"Si–O": 1, "Si–Si": 1}}, "neighbours_Å": "O 2.37, O 2.40, O 2.46, O 2.48, O 2.49, O 2.58, Si 3.34", "cell's_moment_μB": 0}}}}, "doubts": ["Some of these results are doubtful; see the notes after them."], "notes_on_the_results": {"doubts": ["At charge 0 in cell 1, in r²SCAN, r²SCAN+rVV10, PBEsol and HSE06, an electron lies in the film, away from the guest.", "At charge 0 in cell 1, the film ends 0.75 eV lower in r²SCAN once the guest is taken out again, and that gain isn't counted.", "At charge +1 in cell 1, in r²SCAN+rVV10, much of the spin lies in the film, away from the guest.", "At charge +1 in cell 1, the film ends 0.75 eV lower in r²SCAN once the guest is taken out again, and that gain isn't counted.", "At charge +1 in cell 2, the film ends 0.55 eV lower in r²SCAN once the guest is taken out again, and that gain isn't counted.", "At charge +2 in cell 1, the film ends 0.75 eV lower in r²SCAN once the guest is taken out again, and that gain isn't counted.", "At charge +2 in cell 2, the film ends 0.55 eV lower in r²SCAN once the guest is taken out again, and that gain isn't counted."]}, "run_times": ["the guest's starting places, by geometry alone, 2 runs: 15 to 16 s each on 4 vCPUs (Intel Xeon).", "relaxations with a learned potential, and not DFT, 12 runs (111 atoms): 6 to 26 s each on one shared H100.", "relaxations at each charge, in r²SCAN at the searches' cutoff, in our DFT code, 2 runs (111 atoms): 1,046 to 1,297 s each on 8 vCPUs (AMD EPYC, Intel Xeon).", "single points in r²SCAN, then r²SCAN+rVV10, then PBEsol, with the search for lower states, in our DFT code, 8 runs (110 to 111 atoms): 56 to 425 s each on 8 vCPUs (AMD EPYC, Intel Xeon).", "single points in HSE06, then DD-PBE0, with the search for lower states, in our DFT code, 2 runs (110 atoms): 13 to 14 s each on one H200.", "relaxations of the film with the guest taken out, in r²SCAN at the searches' cutoff, in our DFT code, 2 runs (110 atoms): 213 to 252 s each on 4 vCPUs (AMD EPYC).", "single points in r²SCAN, with the search for lower states, in our DFT code, 2 runs (110 atoms): 117 to 126 s each on 8 vCPUs (AMD EPYC, Intel Xeon).", "single points in HSE06, then DD-PBE0, with the search for lower states, in our DFT code, 6 runs (111 atoms): 20 to 45 s each on one H100.", "relaxations at each charge, in r²SCAN at the searches' cutoff, in our DFT code, 3 runs (111 atoms): 48 to 137 s each on 4 vCPUs (AMD EPYC 9755).", "the free atom in r²SCAN, in our DFT code (1 atoms): 54 s on 8 vCPUs (AMD EPYC).", "the free atom in r²SCAN+rVV10, in our DFT code (1 atoms): 56 s on 8 vCPUs (AMD EPYC).", "the free atom in PBEsol, in our DFT code (1 atoms): 7 s on 8 vCPUs (AMD EPYC).", "the free atom in HSE06, in our DFT code (1 atoms): 33 s on 8 vCPUs (AMD EPYC).", "the free atom in DD-PBE0, in our DFT code (1 atoms): 35 s on 8 vCPUs (AMD EPYC).", "the guest's own crystal, relaxed in r²SCAN, in our DFT code (1 atoms): 35 s on 8 vCPUs (AMD EPYC).", "the guest's own crystal, relaxed in r²SCAN+rVV10, in our DFT code (1 atoms): 47 s on 8 vCPUs (AMD EPYC).", "the guest's own crystal, relaxed in PBEsol, in our DFT code (1 atoms): 14 s on 8 vCPUs (AMD EPYC)."]}